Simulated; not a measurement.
{"formula": "Ta5Ni4P4", "space_group": "I4/m", "property": "plasma frequency and Fermi velocity", "method": {"name": "r²SCAN", "program": "The DFT code and BoltzTraP2 26.3.1", "known_error": "In our tests on 28 metals, its plasma frequencies missed the measured ones by 13% in the median and were mostly too high, most of all in the magnets Fe and FeSn, at 1.7 and 2.6 times the measured."}, "notes": ["BoltzTraP2 interpolated the bands from 180 irreducible k-points. The sums over the Fermi surface are at 300 K, without spin–orbit coupling. The plasma frequency is Drude's, unscreened. All electrons are taken to have one mean free path λ, which isn't calculated. Correlations that make electrons heavier are left out."], "structure": {"cell": {"a": 9.891, "c": 3.502}, "sites": [["Ta", "2a", 0, 0, 0], ["Ta", "8h", 0.3052, 0.3685, 0], ["Ni", "8h", 0.1107, 0.5866, 0], ["P", "8h", 0.0549, 0.2596, 0]], "relaxed_in": "r²SCAN", "starting_structure": "a calculated one from the Materials Project"}, "values": {"plasma_frequency_eV": 2.47, "rms_fermi_velocity_1e5_m_per_s": 2.97, "resistivity_times_mean_free_path_1e-16_ohm_m2": 25.0, "lowest_plasma_frequency_eV": 2.37, "highest_plasma_frequency_eV": 2.67, "resistivity_times_mean_free_path_along_best_axis_1e-16_ohm_m2": 21.8, "resistivity_times_mean_free_path_along_worst_axis_1e-16_ohm_m2": 26.9}, "ground_state": {"method": "r²SCAN", "program": "dft", "energy_above_hull_meV_per_atom": 0, "magnetic_order": "none"}, "notes_on_the_results": {"notes": ["The plasma frequency is 2.37 eV in the ab plane and 2.67 along c, with a root mean square of 2.47.", "The resistivity times λ is 26.9 × 10⁻¹⁶ Ω m² in the ab plane and 21.8 along c, with a harmonic mean of 25.0."]}, "run_times": {"this_property": ["r²SCAN single point with band energies, 3 runs (13 atoms, 324 k-points): from 8 s (bands at 96 k-points) to 17 s (bands at 320 k-points) on 16 vCPUs (AMD EPYC), summing to 35 s.", "BoltzTraP2, band interpolation and Boltzmann transport, 2 runs (13 atoms): 3 s (6 bands, 96 irreducible k-points) and 4 s (7 bands, 180 irreducible k-points) on 4 vCPUs (AMD EPYC).", "Together these used 9.8 vCPU-minutes."]}}